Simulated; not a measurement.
{"formula": "Y4PtPTe2", "space_group": "P2/m", "property": "relaxed structure and formation energy", "method": {"name": "r²SCAN+rVV10", "program": "dft"}, "notes": ["A learned potential took the relaxation's first steps, and DFT finished it. No distortion of lower symmetry was looked for, except any that an order of spins or orbitals brings, so the crystal may be unstable against one.", "The values with spin–orbit coupling rest on a further run, with no atom moved. All the others leave it out.", "The hull is built from a list of measured and predicted phases of these elements, in the same method. Most of those were relaxed by a learned potential and then loosely by DFT, which in a few left the potential's cell as it was.", "In our tests the cohesive energies of 22 transition metals missed by 0.4 eV per atom on average, and a compound carries its elements' errors in proportion.", "The states at the Fermi level are averaged over about 0.1 eV.", "A label such as Y1 counts that element's sites, in the structure's order.", "Our list of phases has no other structure of this formula, so none was compared."], "values": {"formation_energy_eV_per_atom": -1.584, "energy_above_hull_meV_per_atom": 74, "cohesive_energy_eV_per_atom": 5.59, "band_gap_eV": 0.0, "states_at_fermi_level_per_eV_per_atom": 0.56, "unenhanced_sommerfeld_coefficient_mJ_per_K2_per_mol_of_atoms": 1.33, "density_g_per_cm3": 6.59, "volume_Å3_per_atom": 26.37, "magnetic_order": "none", "formation_energy_with_spin_orbit_eV_per_atom": -1.58, "band_gap_with_spin_orbit_eV": 0.0, "states_at_fermi_level_with_spin_orbit_per_eV_per_atom": 0.53, "dimensions_of_bonding": 3, "is_polar": false, "nearest_neighbours_Å": {"Y–Pt": 2.8, "Y–P": 2.82, "Y–Te": 3.12}, "neighbours": {"Y1": "2 P at 2.82 Å, 1 Pt at 2.88 Å and 3 Te (1 at 3.12 and 2 at 3.13 Å)", "Y2": "2 Pt at 2.80 Å, 1 P at 2.85 Å and 3 Te (2 at 3.15 and 1 at 3.16 Å)", "Pt": "6 Y (4 at 2.80 and 2 at 2.88 Å) [octahedron, angles 85 to 95°]", "P": "6 Y (4 at 2.82 and 2 at 2.85 Å)", "Te1": "6 Y (4 at 3.13 and 2 at 3.16 Å)", "Te2": "6 Y (2 at 3.12 and 4 at 3.15 Å)"}, "shortest_distances_of_other_pairs_Å": {"Y–Y": 3.8}, "lowest_mixture_of_other_formulas": [{"formula": "Y2PTe", "space_group": "P6_3/mmc", "share_of_atoms": 0.5, "formation_energy_eV_per_atom": -1.838, "structure_is_by_analogy": true}, {"formula": "Y6PtTe5", "space_group": "C2/m", "share_of_atoms": 0.3, "formation_energy_eV_per_atom": -1.583, "structure_is_from": "Alexandria"}, {"formula": "YPt", "space_group": "Pnma", "share_of_atoms": 0.2, "formation_energy_eV_per_atom": -1.322, "structure_is_from": "the Materials Project"}], "energy_above_that_mixture_meV_per_atom": 74}, "structure": {"cell": {"a": 7.298, "b": 4.123, "c": 7.416, "beta": 109.01}, "sites": [["Y", "2m", 0.2651, 0, 0.7848], ["Y", "2n", 0.2343, 0.5, 0.2093], ["Pt", "1a", 0, 0, 0], ["P", "1e", 0.5, 0.5, 0], ["Te", "1f", 0, 0.5, 0.5], ["Te", "1g", 0.5, 0, 0.5]], "relaxed_in": "r²SCAN+rVV10", "before_relaxation": {"source": "a calculated one from the Alexandria database", "space_group": "P2/m", "cell": {"a": 7.352, "b": 4.142, "c": 7.443, "beta": 108.75}, "sites": [["Y", "2m", 0.267, 0, 0.7858], ["Y", "2n", 0.2373, 0.5, 0.2101], ["Pt", "1a", 0, 0, 0], ["P", "1e", 0.5, 0.5, 0], ["Te", "1f", 0, 0.5, 0.5], ["Te", "1g", 0.5, 0, 0.5]]}}, "notes_on_the_results": {"notes": ["Through its 2 P and 3 Te, Y1 shares edges with 8 Y, and corners with 9 Y (Y–P/Te–Y 84 to 180°). Through its 1 P and 3 Te, Y2 shares edges with 5 Y, and corners with 10 Y (Y–P/Te–Y 82 to 180°). That count leaves out Pt.", "The formation energy is relative to hcp Y (ferromagnetic in r²SCAN+rVV10, unlike the real metal; the moments lower that metal by about 40 meV per Y atom), fcc Pt, black P (measured enthalpies usually start from red P or else from white P, which lies higher) and trigonal Te.", "No lower state came from starting with parallel or opposed spins. The first, coarse run had moments, which died in the relaxation."], "on_the_method": {"known_error": "On compounds with a large volume per atom in our tests, it missed measured formation enthalpies by 0.06 eV per atom and volumes by 1.7% on average. Its competing phases and elements may have used any of our builds. Put on one zero, their energies agreed within 0.13 meV per atom in nine of ten, but about one magnetic run in fifty ended in another state."}}, "run_times": {"relaxation_and_ground_state": ["The learned potential PET-MAD, first guess at the structure, which DFT may not use (8 atoms): 12 s on 4 vCPUs (Intel Xeon).", "r²SCAN+rVV10 single point, 3 runs (8 atoms): from 10 s (160 k-points, light settings) to 22 s (48 k-points, spin-polarised) on 4 vCPUs, summing to 44 s.", "r²SCAN+rVV10 single point, 9 runs: from 9 s (8 atoms, 144 k-points, spin-polarised, light settings) to 16 s (16 atoms, 80 k-points, spin-polarised, light settings) on 16 vCPUs (AMD EPYC), summing to 1.7 min.", "r²SCAN+rVV10 relaxation (8 atoms, 168 k-points, spin-polarised, 5 steps): 25 s on 16 vCPUs (AMD EPYC).", "r²SCAN+rVV10 single point with band energies (8 atoms, 240 k-points, bands at 299 k-points): 16 s on 16 vCPUs (AMD EPYC).", "r²SCAN+rVV10 single point with density of states (8 atoms, 96 k-points, 768-point k-mesh for the density of states): 11 s on 16 vCPUs (AMD EPYC).", "r²SCAN+rVV10+SOC single point with density of states (8 atoms, 96 k-points, 768-point k-mesh for the density of states): 27 s on 16 vCPUs (AMD EPYC).", "Together these used 52 vCPU-minutes."]}}